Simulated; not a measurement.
{"formula": "NaLi2LaP2", "space_group": "P-3m1", "property": "lattice thermal conductivity", "of": {"temperature_K": 600}, "method": {"name": "the phonons' Boltzmann equation with three-phonon, four-phonon and isotope scattering, and wave-like tunnelling between branches, on forces from r²SCAN", "program": "The DFT code, phono3py 4.13 and FourPhonon 1.3, with our own scripts for the force constants", "known_error": "In our test of r²SCAN near 300 K on 7 crystals with such strongly damped phonons, it was typically a factor of 1.4 from the measured value, and mostly too low."}, "notes": ["Na and Li are ordered here on sites with like surroundings, over which a real sample may mix them at random. The conductivity is the ordered model's. Scattering by disorder is left out, so the disordered alloy's may be several times lower, above all where it mixes unlike masses.", "The conductivity is a mean over directions, for the perfect lattice as it is at 0 K, whether or not that survives to this temperature.", "The force constants were fitted to the forces in 124 randomly displaced supercells, with Born charges found by perturbation theory with r²SCAN.", "The strongest bonds set the cubic forces' share, which says little of a loosely held atom.", "The carriers' medians are weighted by the heat that each mode carries, and that of the free path needn't be the product of the other two. These medians follow whichever modes still carry the heat, so more scattering can raise them.", "Branches are counted from the lowest at each wavevector.", "The phonons' mesh has 2,025 wavevectors, and a listed mode's share of the heat is that of all its equivalent wavevectors together. The modes nearest Γ also stand for the longer waves that the mesh misses, so their shares, and those of the lowest frequencies, depend on the mesh.", "Tunnelling between branches is in the conductivity, and is left out of the shares of the heat and of the medians.", "Wavevectors q are in the reciprocal axes of the conventional cell."], "caution": "Some of these results are doubtful; see the notes after them.", "values": {"conductivity_W_per_m_K": 1.4, "conductivity_by_axis_W_per_m_K": {"a": 1.7, "b": 1.7, "c": 0.94}, "isotopically_pure_conductivity_W_per_m_K": 1.4, "conductivity_in_100_nm_grains_W_per_m_K": 1.2, "conductivity_by_axis_within_one_100_nm_grain_W_per_m_K": {"a": 1.4, "b": 1.4, "c": 0.76}, "frequency_below_which_heat_is_carried_in_100_nm_grains_cm-1": {"50%": 63, "90%": 206}, "percent_of_heat_by_the_lowest_three_branches_in_100_nm_grains": 77, "lattice_thermal_diffusivity_mm2_per_s": 0.69, "isochoric_heat_capacity_MJ_per_m3_K": 2.1, "heat_carriers": {"median_free_path_nm": 14, "median_speed_km_per_s": 2.9, "median_lifetime_ps": 4.3, "percent_of_heat_capacity_that_carries_half_the_heat": 0.62}, "frequency_below_which_heat_is_carried_cm-1": {"50%": 57, "90%": 198}, "percent_of_heat_by_frequency_cm-1": {"0 to 25": 7, "25 to 50": 38, "50 to 75": 23, "75 to 100": 11, "100 to 125": 3, "125 to 150": 4, "150 to 175": 1, "175 to 200": 4, "200 to 225": 5, "over 225": 5}, "percent_of_heat_by_branch": {"1": 29, "2": 25, "3": 27, "4": 2, "5": 3, "6": 1, "7 to 18": 13}, "modes_that_carry_the_most_heat": [{"branch": 3, "at": "q = (1/15, 0, 0)", "equivalent_wavevectors": 6, "frequency_cm-1": 35, "speed_km_per_s": 5.7, "lifetime_ps": 16, "percent_of_heat": 8.6}, {"branch": 1, "at": "q = (1/15, 0, 0)", "equivalent_wavevectors": 6, "frequency_cm-1": 21, "speed_km_per_s": 3.6, "lifetime_ps": 16, "percent_of_heat": 3.2}, {"branch": 2, "at": "q = (1/15, 0, 0)", "equivalent_wavevectors": 6, "frequency_cm-1": 22, "speed_km_per_s": 3.7, "lifetime_ps": 11, "percent_of_heat": 2.4}, {"branch": 1, "at": "q = (0, 1/15, 1/9)", "equivalent_wavevectors": 6, "frequency_cm-1": 25, "speed_km_per_s": 3.1, "lifetime_ps": 18, "percent_of_heat": 2.4}, {"branch": 3, "at": "q = (0, 0, 1/9)", "equivalent_wavevectors": 2, "frequency_cm-1": 26, "speed_km_per_s": 4.9, "lifetime_ps": 19, "percent_of_heat": 2.3}, {"branch": 1, "at": "q = (1/15, 0, 1/9)", "equivalent_wavevectors": 6, "frequency_cm-1": 27, "speed_km_per_s": 3.4, "lifetime_ps": 14, "percent_of_heat": 2.2}, {"branch": 3, "at": "q = (1/15, 0, 1/9)", "equivalent_wavevectors": 6, "frequency_cm-1": 42, "speed_km_per_s": 5.0, "lifetime_ps": 6.5, "percent_of_heat": 2.2}, {"branch": 3, "at": "q = (0, 1/15, 1/9)", "equivalent_wavevectors": 6, "frequency_cm-1": 46, "speed_km_per_s": 5.3, "lifetime_ps": 5.5, "percent_of_heat": 2.0}], "heat_capacity_weighted_anharmonic_linewidth_percent_of_frequency": 6.0, "cubic_forces_at_classical_thermal_displacements_percent_of_harmonic": 24, "four_phonon_percent_of_heat_carrying_phonons_scattering": 12, "tunnelling_percent_of_conductivity": 14}, "structure": {"cell": {"a": 4.325, "c": 7.103}, "sites": [["Na", "1a", 0, 0, 0], ["Li", "2d", "1/3", "2/3", 0.1545], ["La", "1b", 0, 0, 0.5], ["P", "2d", "1/3", "2/3", 0.7521]], "relaxed_in": "r²SCAN", "starting_structure": "a calculated one from the Alexandria database"}, "ground_state": {"method": "r²SCAN", "program": "dft", "energy_above_hull_meV_per_atom": 0, "magnetic_order": "none"}, "notes_on_the_results": {"notes": ["The conductivity would be 13% higher without four-phonon scattering, and unchanged in the relaxation-time approximation.", "Our own correction for the longest sound waves, which phono3py's mesh samples poorly, gives 11% of the conductivity.", "The grains' walls are taken to scatter every phonon. The conductivity in grains includes 0.20 W/(m K) of tunnelling, which was calculated again with the walls' scattering added to the modes' widths. The values by axis within one grain include tunnelling.", "Tunnelling isn't calculated again for the mean values without four-phonon scattering and with one isotope of each element, but is held at 0.20 W/(m K).", "By the fitted force constants, the lowest optical mode at Γ is 109 cm⁻¹, moving the atoms mostly perpendicular to c, with 40% of its kinetic energy on La, 28% on Na and 25% on P; and the lowest mode of the waves that double the cell, at A, is 58 cm⁻¹, moving the atoms mostly perpendicular to c, with 92% of its kinetic energy on La. A mode can be low because its atoms are heavy, so these shares needn't show which atom is held most loosely.", "At 600 K its phonons are strongly damped. Heat then also shifts their frequencies, which is left out, and can change the value by a third or more.", "A separate calculation of its harmonic spectrum, by frozen waves, found no imaginary mode at its own wavevectors.", "The remaining notes are on the crystal's structure and ground state.", "At its size, the gap in r²SCAN is typically 20 to 40% too narrow, by our tests, and can be under half the real one."]}, "run_times": {"this_property": ["Drawing of randomly displaced supercells: 1 s on 4 vCPUs (AMD EPYC).", "r²SCAN single point, 122 runs: from 7 s (18 atoms, 16 k-points) to 29 s (30 atoms, 16 k-points) on 4 vCPUs (Intel Xeon), summing to 29 min.", "r²SCAN single point, 6 runs: from 6 s (30 atoms, 18 k-points) to 20 s (30 atoms, 48 k-points) on 16 vCPUs, summing to 65 s.", "r²SCAN DFPT permittivity and Born charges with their ground state (6 atoms, 243 k-points, further k-points of its own for the field's response): 8 s on 16 vCPUs (Intel Xeon).", "phono3py and FourPhonon, phonon Boltzmann transport with three-phonon scattering and randomly sampled four-phonon processes, after a fit of force constants to given forces (6 atoms, 2,025 three-phonon q-points): 97 s on 16 vCPUs (AMD EPYC).", "Together these used 2.7 vCPU-hours."]}}